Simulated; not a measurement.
{"step": "AlH3Cl* + MoOCl3* → MoHOCl3* + AlH2Cl*", "face": "Mo(110)", "about": "Part of a network of reactions for the thermal atomic layer deposition of Mo on itself. The slab was cut from the crystal at rev-vdW-DF2's lattice (a = 3.149 Å), and is 6.7 Å thick, with its lowest 50% of atoms held. In rev-vdW-DF2's tests of this slab with Cl, CO and an adatom, a finer k-mesh than the energies' moved an energy of adsorption by up to 0.03 eV (1.5%), a wider cell (where the site was the same) by 0.02 eV (0.8%), and more held layers by 0.02 eV (0.9%), where the percentages are of those energies' mean size. ", "method": "Plane-wave PAW DFT in our DFT code. rev-vdW-DF2 made the structures and vibrations, from starts that learned potentials proposed, and r²SCAN+rVV10, optB88-vdW and RPBE are single points on those structures. optB88-vdW is close kin to rev-vdW-DF2, so their agreement shows little, and RPBE has no dispersion, so it binds large fragments too weakly. A star marks what is adsorbed. Each fragment is alone in its cell on a clean face, where a film that grows is crowded and rough. Energies are electronic, with no zero-point energy unless they say so. The slab is Mo64, with its lowest 32 atoms held, in a cell of 1.12 nm² by 25 Å, with a dipole correction. Its k-mesh is 2×2 shifted for structures and 3×3 for energies, which are extrapolated from a Gaussian smearing of 0.2 eV. Each energy had a search for lower electronic states. rev-vdW-DF2's also tested for a magnet, and the other methods have spin only where it found one. Reactants and products are each at their lowest found, and apart, from runs that aren't among those timed here. For a metal complex that any cycle doses, a whole silane, H2, O2, O3 and N2O, that is only among the forms in which it lands from the gas.", "search": "The learned potential PET-MAD began 36 scans and 80 guesses with the bonds half made, and refined the lowest.", "known_errors": ["Against 9 binding energies of H, O and small molecules on Ru, Rh and Ir, derived from measurements, the mean absolute error was 0.33 eV (29% of the mean size) in rev-vdW-DF2, 0.49 (43%) in r²SCAN+rVV10, 0.33 (29%) in optB88-vdW and 0.29 (25%) in RPBE. In rev-vdW-DF2, all of them were too strong. RPBE's error is mostly that of NH₃ and two alkanes, which it binds too weakly or not at all. In rev-vdW-DF2, 7 differences between them of over 0.2 eV (0.61 on average) were 25% off, and 100% had the right sign. So rev-vdW-DF2 missed our pass mark (0.2 eV and 25%, with differences under 50% off and 85% right in sign). Trends between faces are barely tested. No measured case had a halogen, a precursor or a large ligand, or was on Mo or a compound.", "In all 26 whole reactions that were checked against tabulated enthalpies (of metal halides, carbonyls and RuO₄), all four methods put the way from the gaseous precursor to the film too far uphill, by a mean 1.6 to 1.9 eV a molecule (47% to 57% of the mean size). Their spread doesn't show this error, and how it's shared among the steps is unknown.", "A random 162 steps were searched again on PET-MAD alone, about three times as hard and from another seed. In rev-vdW-DF2 its top was over 0.1 eV lower (about 14% of a typical barrier) in 24, and that much higher in 11. Only 10 of the lower ones were converged saddles that lead to the products, and those were at most 0.5 eV lower.", "As a test of the program alone, VASP made r²SCAN+rVV10 single points on the same structures for 1099 steps of smaller fragments without spin. Its barriers differed from our DFT code's by a mean 0.004 eV (0.6% of their mean size), and by at most 0.03."], "outcome": "Its barrier is unknown, which doesn't show that the step is slow. The search with the potential found no path from these reactants to these products.", "reaction_energy_eV": {"rev-vdW-DF2": 0.02, "r²SCAN+rVV10": 0.04, "optB88-vdW": 0.03, "RPBE": -0.23, "range": "0.27 eV, of values near zero (0.02 eV without RPBE)", "signs": "differ, but only by RPBE's"}, "doubts": ["Some of these results are doubtful; see the notes after them."], "notes_on_the_results": {"doubts": ["AlH3Cl* is 0.12 eV higher in rev-vdW-DF2 in the lowest pose found with no bond past the usual limit."]}, "run_times": ["a search for a fragment's poses with the learned potential PET-MAD (69 atoms): 248 s on 16 vCPUs (Intel Xeon).", "a search for a step's saddles with the learned potential PET-MAD (74 atoms): 2,273 s on 16 vCPUs (Intel Xeon)."]}